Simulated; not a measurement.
{"formula": "BaSi2", "space_group": "Pnma", "property": "refractive index and optical absorption", "method": {"name": "r²SCAN by independent particles, moved to HSE06's gap, without excitons, local fields, phonons or spin–orbit coupling", "program": "dft", "known_error": "In our tests on 54 crystals with direct gaps over 1.2 eV, it missed the refractive index measured below the gap by 3% on average, while Abbe numbers were about a quarter too high, and absorption near the edge was often only half the measured."}, "notes": ["The onsets share the error of HSE06's gap. In our tests on 150 semiconductors to which it gave 1 to 4 eV, HSE06 missed the measured gap by 0.3 eV on average, and was up to about 1 eV too narrow in ionic ones.", "Coordinates of k are in the reciprocal axes of the conventional cell."], "caution": "Some of these results are doubtful; see the notes after them.", "structure": {"cell": {"a": 9.021, "b": 6.762, "c": 11.601}, "sites": [["Ba", "4c", 0.0141, 0.25, 0.1923], ["Ba", "4c", 0.3418, 0.25, 0.9048], ["Si", "4c", 0.1981, 0.25, 0.4666], ["Si", "4c", 0.4141, 0.25, 0.5897], ["Si", "8d", 0.1947, 0.0734, 0.6445]], "relaxed_in": "r²SCAN", "starting_structure": "a measured one from the Crystallography Open Database"}, "values": {"refractive_index_at_long_wavelengths": 3.39, "electronic_permittivity": 11.5, "refractive_index_at_589_nm": 4.21, "refractive_index_at_589_nm_by_polarisation": {"along a": 3.75, "along b": 4.49, "along c": 4.37}, "birefringence_at_long_wavelengths": 0.042, "birefringence_at_589_nm": 0.736, "abbe_number": null, "onset_of_direct_absorption_at_1_per_μm_eV": 1.43, "onset_above_band_gap_eV": 0.15, "onset_of_direct_absorption_at_10_per_μm_eV": 1.77, "direct_absorption_at_589_nm_per_μm": 19, "efficiency_of_an_ideal_solar_cell_0.5_μm_thick_by_direct_absorption_percent": 28.4}, "ground_state": {"method": "r²SCAN", "program": "dft", "energy_above_hull_meV_per_atom": 0, "magnetic_order": "none"}, "notes_on_the_results": {"notes": ["Every transition is moved up by 0.26 eV, which makes the least direct gap 1.40 eV, as in HSE06. The band gap in HSE06 is 1.28 eV, and without phonons nothing is absorbed between the two.", "The transition across r²SCAN's least direct gap, at a point near k = (0, 0.4, 0), is weak: its Kane energy 2|p|²/m is 0.61 eV, as a mean over polarisations (1.8 along a, 0.00 along b and 0.00 along c). The first transition at that point whose mean Kane energy is 1 eV or more lies 0.94 eV higher.", "Some polarisation reaches 1 per μm at 1.40 eV, and at 1.60 eV all of them do, a spread of 0.20 eV. By axis, it is first reached at 1.40 eV along a, 1.60 eV along b and 1.55 eV along c.", "Up to 8 eV, the mean ε₂, smoothed, has a peak of 18 at 2.8 eV.", "Light of 589 nm lies above the direct gap, so the index there is the real part of a complex one, which we haven't tested and which can change fast with the wavelength. The mean index rises by 0.0572 from 656 to 486 nm, for an Abbe number of 56.3, which doesn't count, since the crystal absorbs at or near those wavelengths.", "Sunlight (AM1.5G) offers 36.4 mA/cm² above the band gap of 1.28 eV, of which a film 500 nm thick on a mirror, with no reflection at its front, absorbs 31.5. With only the radiative loss of a perfect absorber with that gap, a film's efficiency would be 28.4%.", "The remaining notes are on the crystal's structure and ground state.", "The crystal's relaxation moved far from the starting structure.", "At its size, the gap in r²SCAN is typically 20 to 40% too narrow, by our tests, and can be under half the real one."]}, "run_times": {"this_property": ["HSE06 single point with band energies (24 atoms, 18 k-points, bands at 2 k-points): 1.7 min on 32 vCPUs (AMD EPYC).", "r²SCAN single point with independent-particle optics, 2 runs (24 atoms, 24 k-points): 22 s (1 k-point for the optics, 78 empty bands) and 8.0 min (164 empty bands) on 4 vCPUs (AMD EPYC).", "Together these used 88 vCPU-minutes."]}}